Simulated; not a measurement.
{"case": "Pd in place of Co at the interface of CoSi₂(111) on Si(111), type B", "method": "The results below are calculated by density functional theory, and not measured. Each follows the name of its functional. The learned potential PET-MAD relaxed 95 starting structures. From its lowest, r²SCAN in our DFT code (PAW, 500 eV, Gaussian smearing of 0.1 eV) relaxed 10 to 0.02 eV/Å on a shifted 3×3 k-mesh, and gave the listed sites' values on 6×6. The slab has a dipole correction. Its two ends are held, at the distance that PET-MAD's relaxation or else the clean cell gave, unless r²SCAN's stress across it was over 0.3 GPa and so reset that. HSE06, also in our DFT code, ran on the whole cell at r²SCAN's structures. Its value is its difference from r²SCAN on 4×4, added to r²SCAN's. Taking that on 3×3 instead moves the energies and shifts that are given by up to 0.01 eV. For 2 of HSE06's sites our DFT code warned that a state with a gap or unpaired electrons might lie lower, which wasn't pursued. Band edges are the bulk crystal's in the same functional, placed in the cell by the potential at its atoms. For the lower density, only each region's lowest site, and any undistorted rival of a distorted one, were relaxed again by r²SCAN in a wider cell, with spin where they had it and values on 3×3. The meshes leave a change of under about 0.03 eV between the densities unresolved. A site has spin only where a moment is given. Nothing has spin–orbit coupling.", "check_against_measurements": "This method failed its check against measurements: r²SCAN missed 14 segregation and partition energies at silicides and germanides by 0.46 eV (root mean square), against 0.28 eV for guessing zero, though nearly all of those rest on one study each and about half weren't at equilibrium. Its shifts at the lowest site missed 22 measured changes in the effective barrier, mostly at unknown densities of dopant, by 0.26 eV, against 0.29 eV for guessing no change, and had the right sign for only 11 of the 15 that were 0.1 eV or more. No measurement tested the segregation energy from the semiconductor's interior, which site is lowest, the barriers themselves, or any value in HSE06 or at the lower density.", "numerical_checks": "In 24 cases at contacts, r²SCAN single points in VASP came within 0.08 eV of our DFT code's for one segregation energy each and any shift, and a finer k-mesh moved those by up to 0.04 eV. A longer search found no lower site for that energy but for a form of Se in Si that only a dense sheet can take. A slab thinner by a fifth moved four dopants' energies at one contact by up to 0.07 eV from the semiconductor's interior and 0.13 eV from the metal's.", "limits": "This is one ordered interface at 0 K, with one dopant atom in each cell. It has no steps, dislocations, vacancies, clusters or second phases, which can dominate a real sample, and nothing tests whether so much of the dopant would dissolve.", "interface": "Calculated figures here are r²SCAN's, unless another method is named. CoSi₂ (fluorite type, space group Fm-3m, with a = 5.32 Å before straining) is laid with its (111) face on Si(111), and its [−1 0 1] direction along the semiconductor's [1 0 −1]. The semiconductor has r²SCAN's own lattice, and the contact is strained to fit it, by +2.4% both along that direction and across it. That leaves it under a mean tension of 5.6 GPa, which a relaxed film lacks. That stress lowers a dopant's energy inside the contact by about 0.18 eV for each 5 Å³ that it adds, and does the opposite for one that shrinks the crystal. The Si ends in a plane of 4 Si. The next plane has 4 Si, and the one over it 4 Co. The bonds from the semiconductor to the contact, up to 1.2 times the sum of the covalent radii, are 4 Si–Co of 2.35 Å. In type B the silicide is turned by 180° about the normal. Each Co atom at the interface has eight Si neighbours. The slab has 29 Å of the semiconductor under 16 Å of the contact. The contact's far face is held on the strained crystal's sites, and is bare. Hydrogen closes every bond of the semiconductor's far face. The learned potential PET-MAD searched over where each crystal ends and how the two lie, with single atoms of Co and Si added or removed, and r²SCAN relaxed 5 of its lowest structures. The lowest of those was taken. Short anneals with that potential then found no lower arrangement of the same atoms. The search may have missed a lower structure, and kept only abrupt ones, so any mixing or further reaction of the two crystals is left out. The structure wasn't compared with a measured one.", "definitions": "The segregation energy is that of the cell with Pd on the lowest site found at the interface, less that with it on the lowest found in one side's interior, both in place of Co. It is negative where the dopant prefers the interface, which reaches from about 3.1 Å under the boundary to 2.9 Å over it. The boundary is the height at which Si, below, meets CoSi₂. The energies in sites count from that lowest site at the interface. Every cell is neutral and has one dopant, so in an interior too the dopants form a sheet. Its carriers can pass to the other side, 1 to 2 nm away, so that reference isn't a bulk crystal's at a set Fermi level. The shift is the doped cell's barrier for electrons less the clean cell's, from the electrostatic potential at the deep atoms of each side, so that it includes any band bending in the first 1 to 2 nm. The barrier for holes changes by as much the other way. A barrier lies between the Fermi level and a band edge of bulk Si, and is negative where the Fermi level is in that band. Pd was also tried in place of Si or as an interstitial, with DFT only where the potential put that near the lowest. Sites that replace different atoms are compared at the chemical potentials that the crystals Si and CoSi₂ set.", "warnings": ["In r²SCAN the fit leaves CoSi₂ under a mean tension of 5.6 GPa, which can move a misfitting dopant's energy there by tenths of an eV from a relaxed film's.", "Some of these results are doubtful; see the notes after them."], "dopant_density_in_1e14_per_cm2": 1.95, "segregation_energy_eV": {"from the interior of CoSi₂": {"r2SCAN": 0.56, "HSE06": 0.62}}, "electron_barrier_shift_eV": {"r2SCAN": -0.13, "HSE06": -0.18}, "lowest_site_at_the_interface": {"relaxed_in": "r2SCAN", "place": "the second atomic layer of CoSi₂", "sort": "in place of Co", "height_over_the_boundary_A": 1.1, "neighbours": "8 Si at 2.37 to 2.66 Å", "replaces_atom": 79}, "barriers_eV": {"r2SCAN": {"clean": {"for electrons": 0.53, "for holes": 0.25}, "doped": {"for electrons": 0.4, "for holes": 0.38}}, "HSE06": {"clean": {"for electrons": 0.71, "for holes": 0.45}, "doped": {"for electrons": 0.53, "for holes": 0.63}}}, "at_a_lower_density_in_r2SCAN": {"dopant_density_in_1e14_per_cm2": 0.65, "segregation_energy_eV": {"from the interior of CoSi₂": 0.52}, "electron_barrier_shift_eV": -0.04, "neighbours_at_the_interface": "8 Si at 2.39 to 2.66 Å"}, "over_all_sorts_of_site_in_r2SCAN": {"lowest_sort": {"at the interface": "in place of Co", "inside Si": "as an interstitial", "inside CoSi₂": "in place of Co"}, "segregation_energy_eV": {"from the interior of Si": -1.09, "from the interior of CoSi₂": 0.56}, "electron_barrier_shift_eV": -0.13}, "sites": [{"relaxed_in": "r2SCAN", "place": "the interior of Si", "sort": "as an interstitial", "height_over_the_boundary_A": -15.5, "neighbours": "7 Si at 2.39 to 2.70 Å", "counts_as_the_interface": false, "energy_eV": {"r2SCAN": 1.09}}, {"relaxed_in": "r2SCAN", "place": "the interior of Si", "sort": "as an interstitial", "height_over_the_boundary_A": -12.8, "neighbours": "7 Si at 2.39 to 2.70 Å", "counts_as_the_interface": false, "energy_eV": {"r2SCAN": 1.09}}, {"relaxed_in": "r2SCAN", "place": "the first atomic layer of Si", "sort": "in place of Si", "height_over_the_boundary_A": -0.9, "neighbours": "6 Si at 2.39 to 2.83 Å and 1 Co at 2.51 Å", "replaces_atom": 72, "counts_as_the_interface": true, "energy_eV": {"r2SCAN": 0.1}, "electron_barrier_shift_eV": {"r2SCAN": 0.22}}, {"relaxed_in": "r2SCAN", "place": "the second atomic layer of CoSi₂", "sort": "in place of Co", "height_over_the_boundary_A": 1.1, "neighbours": "8 Si at 2.37 to 2.66 Å", "replaces_atom": 79, "counts_as_the_interface": true, "energy_eV": {"r2SCAN": 0.0, "HSE06": 0.0}, "electron_barrier_shift_eV": {"r2SCAN": -0.13, "HSE06": -0.18}}, {"relaxed_in": "r2SCAN", "place": "the interior of CoSi₂", "sort": "in place of Co", "height_over_the_boundary_A": 7.5, "neighbours": "8 Si at 2.45 to 2.48 Å", "replaces_atom": 113, "counts_as_the_interface": false, "energy_eV": {"r2SCAN": -0.56, "HSE06": -0.62}}], "change_in_an_electrons_potential_energy": {"about": "In r²SCAN, with the dopant on that lowest site: the median over the other atoms in slices of 4 Å, against the deep atoms of Si.", "height_over_the_boundary_A": [-30, -27, -22, -17, -14, -10, -6, -2, 2, 6, 10, 14, 17], "eV": [0.0, 0.0, 0.0, 0.0, 0.0, 0.0, -0.01, -0.04, 0.04, 0.08, 0.13, 0.13, 0.13]}, "structures": {"about": "Cartesian positions in Å, both relaxed in r²SCAN. The doped one has the lowest site at the interface, and began from PET-MAD's relaxed structure. Atoms count from 1.", "cell": [[7.6993, 0.0, 0.0], [-3.8496, 6.6678, 0.0], [0.0, 0.0, 61.9063]], "boundary_z": 38.22, "held_atoms": [1, 2, 8, 9, 15, 16, 22, 23, 29, 30, 31, 32, 120, 122, 123, 131, 133, 134, 142, 144, 145, 153, 155, 156], "clean": ["Si -1.916 3.330 7.995", "Si 0.008 4.442 8.755", "Si 0.011 4.439 11.109", "Si 1.936 5.550 11.895", "Si 1.938 5.548 14.251", "Si -3.836 6.660 15.037", "Si -3.834 6.658 17.394", "Si -3.840 6.665 7.995", "Si 1.934 1.108 8.755", "Si 1.936 1.105 11.109", "Si 3.861 2.217 11.895", "Si 3.863 2.215 14.251", "Si -1.911 3.326 15.037", "Si -1.909 3.324 17.394", "Si 1.934 3.331 7.996", "Si 3.859 4.442 8.755", "Si 3.861 4.439 11.109", "Si -1.913 5.550 11.895", "Si -1.911 5.548 14.252", "Si 0.013 6.660 15.037", "Si 0.015 6.658 17.394", "Si 0.009 6.664 7.995", "Si 5.783 1.107 8.755", "Si 5.786 1.105 11.109", "Si 0.011 2.217 11.895", "Si 0.013 2.215 14.251", "Si 1.938 3.326 15.037", "Si 1.940 3.324 17.394", "H -1.917 3.331 6.500", "H -3.843 6.665 6.500", "H 1.934 3.329 6.501", "H 0.007 6.664 6.500", "Si 1.940 1.101 18.180", "Si 1.942 1.100 20.537", "Si 3.867 2.211 21.322", "Si 3.869 2.209 23.679", "Si -1.906 3.320 24.465", "Si -1.904 3.319 26.822", "Si 0.021 4.430 27.608", "Si 0.022 4.428 29.965", "Si 1.947 5.540 30.750", "Si 0.015 4.435 18.180", "Si 0.017 4.433 20.537", "Si 1.942 5.545 21.322", "Si 1.944 5.543 23.679", "Si -3.831 6.654 24.465", "Si -3.828 6.652 26.822", "Si 1.946 1.096 27.608", "Si 1.947 1.094 29.965", "Si 3.872 2.206 30.750", "Si 5.790 1.101 18.180", "Si 5.792 1.100 20.537", "Si 0.017 2.211 21.322", "Si 0.019 2.209 23.679", "Si 1.944 3.320 24.465", "Si 1.946 3.319 26.822", "Si 3.870 4.430 27.608", "Si 3.872 4.428 29.965", "Si -1.903 5.540 30.750", "Si 3.865 4.435 18.180", "Si 3.867 4.434 20.537", "Si -1.908 5.545 21.322", "Si -1.906 5.543 23.679", "Si 0.019 6.654 24.465", "Si 0.021 6.652 26.822", "Si 5.795 1.096 27.608", "Si 5.797 1.095 29.965", "Si 0.022 2.206 30.750", "Si 1.948 5.539 33.107", "Si -3.827 6.650 33.893", "Si -3.823 6.648 36.241", "Si 1.951 1.092 37.137", "Si 0.019 2.199 39.100", "Si 0.023 2.205 33.107", "Si 1.948 3.316 33.893", "Si 1.952 3.315 36.241", "Si 3.876 4.426 37.137", "Si 1.944 5.532 39.100", "Co 5.794 1.087 39.485", "Si 5.798 1.085 41.914", "Si 1.945 3.310 40.379", "Co 0.021 6.643 42.619", "Si -0.001 6.655 44.929", "Si 0.017 2.200 43.371", "Co 0.020 4.421 39.484", "Si 0.024 4.419 41.914", "Si 3.870 6.644 40.379", "Co 5.795 3.309 42.619", "Si 5.773 3.321 44.929", "Si 1.941 5.534 43.371", "Si -1.902 5.538 33.108", "Si 0.023 6.650 33.893", "Si 0.027 6.648 36.241", "Si 5.801 1.092 37.138", "Si 3.869 2.199 39.100", "Si 3.873 2.205 33.107", "Si -1.902 3.316 33.893", "Si -1.898 3.314 36.241", "Si 0.026 4.426 37.137", "Si -1.905 5.532 39.100", "Co 1.944 1.087 39.484", "Si 1.949 1.085 41.914", "Si 5.795 3.310 40.379", "Co 3.870 6.643 42.619", "Si 3.849 6.655 44.929", "Si 3.866 2.200 43.371", "Co 3.869 4.421 39.485", "Si 3.874 4.419 41.914", "Si 0.020 6.644 40.379", "Co 1.946 3.309 42.619", "Si 1.924 3.321 44.929", "Si -1.908 5.534 43.371", "Co -1.926 5.544 45.662", "Si -1.922 5.541 47.957", "Si 5.772 1.100 46.368", "Co 3.847 4.433 48.674", "Si 3.862 4.424 50.980", "Si -0.007 6.658 49.381", "Co 1.934 3.315 51.678", "Si 1.925 3.321 53.972", "Si -1.920 5.540 52.421", "Co 0.000 2.209 54.689", "Si 3.850 4.431 55.406", "Co -0.001 2.210 45.662", "Si 0.003 2.207 47.957", "Si 3.847 4.434 46.368", "Co 5.772 1.099 48.674", "Si 5.787 1.091 50.980", "Si 1.918 3.324 49.381", "Co 0.009 6.649 51.678", "Si 0.000 6.654 53.972", "Si 0.004 2.206 52.421", "Co -1.925 5.543 54.689", "Si 5.774 1.097 55.406", "Co 1.924 5.544 45.662", "Si 1.928 5.541 47.957", "Si 1.922 1.100 46.368", "Co -0.003 4.433 48.674", "Si 0.012 4.424 50.980", "Si 3.843 6.658 49.381", "Co 5.783 3.315 51.678", "Si 5.774 3.321 53.972", "Si 1.929 5.540 52.421", "Co 3.850 2.209 54.689", "Si 0.000 4.431 55.406", "Co 3.848 2.210 45.662", "Si 3.853 2.207 47.957", "Si -0.003 4.434 46.368", "Co 1.922 1.099 48.674", "Si 1.937 1.091 50.980", "Si 5.768 3.324 49.381", "Co 3.858 6.649 51.678", "Si 3.850 6.654 53.972", "Si 3.854 2.206 52.421", "Co 1.925 5.543 54.689", "Si 1.925 1.097 55.406"], "doped": ["Si -1.916 3.330 7.891", "Si 0.008 4.442 8.651", "Si -0.003 4.447 11.006", "Si 1.920 5.559 11.793", "Si 1.910 5.564 14.150", "Si -3.866 6.676 14.937", "Si -3.876 6.681 17.294", "Si -3.840 6.665 7.891", "Si 1.934 1.108 8.651", "Si 1.921 1.113 11.006", "Si 3.844 2.226 11.793", "Si 3.835 2.230 14.150", "Si -1.941 3.343 14.937", "Si -1.951 3.348 17.294", "Si 1.934 3.331 7.892", "Si 3.859 4.442 8.651", "Si 3.846 4.447 11.006", "Si -1.930 5.560 11.793", "Si -1.940 5.564 14.150", "Si -0.017 6.676 14.937", "Si -0.027 6.681 17.294", "Si 0.009 6.664 7.891", "Si 5.783 1.107 8.651", "Si 5.771 1.113 11.006", "Si -0.005 2.226 11.793", "Si -0.015 2.230 14.150", "Si 1.908 3.343 14.937", "Si 1.898 3.347 17.295", "H -1.917 3.331 6.396", "H -3.843 6.665 6.396", "H 1.934 3.329 6.397", "H 0.007 6.664 6.396", "Si 1.896 1.126 18.081", "Si 1.887 1.131 20.439", "Si 3.810 2.243 21.225", "Si 3.800 2.247 23.583", "Si -1.977 3.360 24.371", "Si -1.987 3.364 26.730", "Si -0.062 4.476 27.513", "Si -0.070 4.480 29.871", "Si 1.850 5.593 30.666", "Si -0.028 4.460 18.081", "Si -0.039 4.465 20.439", "Si 1.885 5.577 21.225", "Si 1.875 5.583 23.582", "Si -3.902 6.694 24.371", "Si -3.912 6.699 26.729", "Si 1.861 1.146 27.511", "Si 1.851 1.153 29.868", "Si 3.773 2.261 30.663", "Si 5.746 1.126 18.080", "Si 5.736 1.131 20.437", "Si -0.041 2.243 21.225", "Si -0.051 2.247 23.582", "Si 1.873 3.360 24.365", "Si 1.862 3.365 26.721", "Si 3.783 4.476 27.511", "Si 3.772 4.480 29.868", "Si -2.001 5.595 30.636", "Si 3.821 4.460 18.081", "Si 3.811 4.465 20.439", "Si -1.965 5.577 21.227", "Si -1.975 5.582 23.585", "Si -0.052 6.694 24.371", "Si -0.061 6.699 26.730", "Si 5.711 1.143 27.520", "Si 5.702 1.148 29.880", "Si -0.074 2.260 30.666", "Si 1.844 5.597 33.028", "Si -3.923 6.703 33.806", "Si -3.936 6.710 36.160", "Si 1.816 1.166 37.086", "Si 0.199 2.226 38.983", "Si -0.081 2.263 33.028", "Si 1.841 3.376 33.819", "Si 1.824 3.385 36.177", "Si 3.742 4.501 37.086", "Si 2.013 5.369 38.982", "Pd 5.865 1.050 39.319", "Si 5.845 1.061 41.980", "Si 2.001 3.281 40.374", "Co 0.069 6.618 42.597", "Si 0.044 6.632 44.917", "Si 0.071 2.181 43.379", "Co 0.075 4.393 39.440", "Si 0.077 4.391 41.905", "Si 3.991 6.577 40.367", "Co 5.844 3.284 42.597", "Si 5.818 3.299 44.917", "Si 1.988 5.501 43.379", "Si -2.011 5.600 32.984", "Si -0.098 6.702 33.791", "Si -0.136 6.704 36.140", "Si 5.644 1.179 36.871", "Si 3.833 2.223 38.974", "Si 3.766 2.264 33.024", "Si -2.009 3.392 33.791", "Si -2.031 3.422 36.140", "Si -0.108 4.500 37.082", "Si -1.841 5.499 38.991", "Co 2.012 1.045 39.450", "Si 1.997 1.063 41.907", "Si 5.844 3.360 40.368", "Co 3.916 6.620 42.597", "Si 3.893 6.632 44.915", "Si 3.906 2.180 43.376", "Co 3.943 4.389 39.450", "Si 3.920 4.393 41.907", "Si 0.004 6.581 40.368", "Co 1.994 3.284 42.599", "Si 1.968 3.298 44.918", "Si -1.861 5.510 43.373", "Co -1.883 5.522 45.655", "Si -1.897 5.529 47.954", "Si 5.814 1.078 46.366", "Co 3.872 4.422 48.672", "Si 3.875 4.418 50.977", "Si 0.017 6.647 49.379", "Co 1.947 3.309 51.678", "Si 1.925 3.321 53.972", "Si -1.908 5.534 52.422", "Co 0.000 2.209 54.689", "Si 3.850 4.431 55.406", "Co 0.042 2.188 45.660", "Si 0.029 2.195 47.956", "Si 3.889 4.412 46.365", "Co 5.795 1.088 48.674", "Si 5.800 1.084 50.979", "Si 1.942 3.313 49.380", "Co 0.022 6.642 51.677", "Si 0.000 6.654 53.972", "Si 0.017 2.200 52.423", "Co -1.925 5.543 54.689", "Si 5.774 1.098 55.406", "Co 1.967 5.521 45.660", "Si 1.954 5.529 47.956", "Si 1.964 1.078 46.365", "Co 0.021 4.422 48.674", "Si 0.025 4.418 50.980", "Si 3.866 6.647 49.379", "Co 5.796 3.309 51.677", "Si 5.774 3.321 53.972", "Si 1.942 5.534 52.423", "Co 3.850 2.209 54.689", "Si 0.000 4.431 55.406", "Co 3.893 2.187 45.659", "Si 3.877 2.195 47.955", "Si 0.039 4.412 46.367", "Co 1.947 1.087 48.672", "Si 1.950 1.084 50.978", "Si 5.791 3.313 49.379", "Co 3.872 6.642 51.677", "Si 3.850 6.654 53.972", "Si 3.866 2.200 52.422", "Co 1.925 5.543 54.689", "Si 1.925 1.098 55.406"]}, "notes_on_the_results": {"warnings": ["On some of the other sites r²SCAN's Fermi level reaches a band edge, which limits their shifts.", "In r²SCAN Pd lies lower inside CoSi₂ than on any site that was found at the interface."]}, "run_times": ["r²SCAN relaxation in our DFT code, 11 runs (156 to 157 atoms): 138 to 504 s each on 16 vCPUs (AMD EPYC).", "search of the dopant's sites with the learned potential PET-MAD (156 atoms): 418 s on 16 vCPUs (AMD EPYC).", "r²SCAN single point in our DFT code, 16 runs (2 to 157 atoms): 3 to 459 s each on 16 vCPUs (AMD EPYC, Intel Xeon).", "HSE06 single point in our DFT code, 6 runs (156 atoms): 228 to 413 s each on 32 vCPUs (AMD EPYC).", "r²SCAN relaxation in our DFT code, 3 runs (468 atoms): 682 to 962 s each on 32 vCPUs (AMD EPYC).", "r²SCAN single point in our DFT code, 3 runs (468 atoms): 395 to 704 s each on 32 vCPUs (AMD EPYC).", "r²SCAN band edges of a bulk crystal in our DFT code, 2 runs (2 atoms): 5 s each on 16 vCPUs (AMD EPYC).", "HSE06 band edges of a bulk crystal in our DFT code (2 atoms): 7 s on 16 vCPUs (AMD EPYC)."]}